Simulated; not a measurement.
{"formula": "Y2MnFeGe2C", "space_group": "Cm", "property": "Bader charges", "method": {"name": "r²SCAN, with Bader's analysis of the density", "program": "our DFT code", "known_error": "In our tests on over 100 crystals, our DFT code's and VASP's mean charges of an element differed by 0.01 e in the median, and by about 0.3 e at most, in perchlorates, where our DFT code's match a calculation with all the electrons."}, "notes": ["Sites are numbered by element in the order of the structure's list, and are given only where an element's atoms differ by 0.05 e or more.", "A Bader charge is not an oxidation state: in a salt it's usually smaller, and in an alloy it also counts how the atoms share the space.", "Our own script averages the atoms' charges, and gives any maximum of the density on a bond between two like atoms of a non-metal or metalloid to those atoms.", "Electrons between the atoms, as in an electride, count as an atom's unless the density has a maximum there.", "The remaining notes are on the crystal's structure and ground state.", "r²SCAN puts the magnetic metals Cr, Fe and Co too low in energy beside many of their compounds, so one that has been made can seem unstable, most of all where that element is among its competing phases.", "r²SCAN can give a metal moments that are too large, or that the real one lacks, and can choose the wrong order."], "caution": "The crystal's structure or ground state is in some doubt; see the notes after the results.", "values": {"mean_charges_e": {"Y": 1.73, "Mn": 0.44, "Fe": 0.14, "Ge": -1.18, "C": -1.69}, "charges_of_unlike_sites_e": {"Ge1": -1.11, "Ge2": -1.25}, "mean_basin_volumes_Å3": {"Y": 15.2, "Mn": 13.1, "Fe": 13.6, "Ge": 23.3, "C": 14.7}}, "structure": {"cell": {"a": 10.893, "b": 3.963, "c": 6.926, "beta": 127.74}, "sites": [["Y", "2a", 0, 0, 0], ["Y", "2a", 0.121, 0, 0.5745], ["Mn", "2a", 0.3629, 0, 0.1981], ["Fe", "2a", 0.7578, 0, 0.3731], ["Ge", "2a", 0.4024, 0, 0.5905], ["Ge", "2a", 0.7086, 0, 0.974], ["C", "2a", 0.5643, 0, 0.2903]], "relaxed_in": "r²SCAN", "starting_structure": "a calculated one from the Open Quantum Materials Database"}, "ground_state": {"method": "r²SCAN", "program": "our DFT code", "energy_above_hull_meV_per_atom": 15, "magnetic_order": "ferrimagnetic", "kind_of_order_is_decided_in_this_method": false}, "notes_on_the_results": {"notes": ["The remaining notes are on the crystal's structure and ground state.", "The magnetic order is undecided, since the lowest states are too close to rank with confidence."]}, "run_times": {"this_property": ["Our DFT code, r²SCAN single point with Bader charges (7 atoms, 900 k-points, spin-polarised): 73 s on 16 vCPUs (AMD EPYC)."]}}